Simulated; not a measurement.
{"formula": "TlIrIO6", "space_group": "P312", "property": "band gap", "method": {"name": "HSE06, without phonons or spin–orbit coupling", "program": "The DFT code (and the DFT code for the ground state's spin–orbit coupling)", "known_error": "In our one test on a magnet of a 4d or 5d metal HSE06's gap was about 2 eV wider than the measured one, and in 44 magnetic insulators of 3d metals it missed by 0.7 eV on average."}, "notes": ["Whether the gap is direct is judged in the zone of the magnetic cell, which is twice as large as the crystal's primitive cell and folds its bands.", "Spin–orbit coupling, which is left out, may narrow this gap.", "In our tests on 202 insulators with thallium, it took 0.15 eV off the gap in the median, and up to 1.0.", "An atomic sphere holds only a third to three quarters of a 4d or 5d ion's spin.", "The remaining notes are on the crystal's structure and ground state.", "The magnetic orders were compared without spin–orbit coupling, which is strong on Ir, and can change which is lowest.", "r²SCAN can choose the wrong magnetic order, or give one to a crystal that really has none."], "caution": "The crystal's structure or ground state is in some doubt; see the notes after the results.", "structure": {"cell": {"a": 5.228, "c": 6.205}, "sites": [["Tl", "1a", 0, 0, 0], ["Ir", "1d", "1/3", "2/3", 0.5], ["I", "1f", "2/3", "1/3", 0.5], ["O", "6l", 0.3781, 0.0072, 0.6732]], "relaxed_in": "r²SCAN", "starting_structure": "a calculated one, made by putting other elements into a structure from the Materials Project or the Crystallography Open Database and relaxing it with the learned potential PET-OMat"}, "values": {"band_gap_eV": 1.54, "gap_type": "indirect", "least_direct_gap_eV": 1.58, "band_gap_with_spin_orbit_eV": null, "sizes_of_the_largest_moments_within_atomic_spheres_μB": {"Ir": 0.46, "O": 0.13}}, "ground_state": {"method": "r²SCAN", "program": "The DFT code, and the DFT code for spin–orbit coupling, in r²SCAN's locally collinear form", "energy_above_hull_meV_per_atom": 102, "band_gap_eV": 0.34, "band_gap_with_spin_orbit_eV": 0.29, "magnetic_order": "antiferromagnetic"}, "notes_on_the_results": {"notes": ["HSE06 with spin–orbit coupling isn't set up here for magnets. The change that the coupling makes in r²SCAN would leave a gap of 1.48 eV, but what it does to this partly filled shell there needn't hold in HSE06.", "The remaining notes are on the crystal's structure and ground state.", "A distortion to a lower symmetry strains the crystal by up to 1.8% and shifts atoms by up to 0.06 Å, which is averaged out in the structure that is given.", "The two runs' gaps are 0.29 eV with the coupling and 0.36 eV without it. The gap with the coupling is given as it stands, so its difference from the ground state's own gap includes the change of PAW data. The spins' common axis was held where it started, and another may be lower in energy.", "With spin–orbit coupling, Ir's spin density can point many ways within each atom, and r²SCAN has no unique form for that. The run with it takes the locally collinear form, which follows the spin's direction at each point. The gap and Ir's spin can depend strongly on that choice, and on the code. The projected form, which is the DFT code's default and takes only the spin along one axis, tends to give narrower gaps, and the multicollinear form wider ones. None is known to be the most accurate."]}, "run_times": {"this_property": ["HSE06 single point with band energies (18 atoms, 30 k-points, bands at 4 k-points, spin-polarised): 86 s on 16 vCPUs (Intel Xeon)."]}}